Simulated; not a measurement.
{"material": "amorphous Sb₃₉Ge₂₂Te₃₉", "nominal_atomic_percent": {"Ge": 22.0, "Sb": 39.0, "Te": 39.0}, "how_its_cells_were_made": "A learned potential (a NEP) cooled 6 melts of about 100 atoms (starting temperature 1200 K) at 0.7 to 6.3 K/ps, under 0.3 GPa, and another, PET-MAD, annealed them. VASP, in r²SCAN+rVV10 without spin, then relaxed each glass's atoms and volume at 0 K. The melts were cooled under a load, which was chosen to bring six trial glasses near their measured densities. So fast a quench leaves more disorder than a real glass has, and the composition may really crystallise or unmix.", "cell": "Number 5 of 6. One cell's values scatter about the glass's.", "atoms_in_the_cell": {"Ge": 22, "Sb": 38, "Te": 38}, "structure": {"method": "A learned potential's quench, last relaxed in r²SCAN+rVV10 by our DFT code.", "cubic_cell_side_angstrom": 14.636, "positions_angstrom": {"Ge": [[1.6, 6.48, 3.31], [0.26, 4.41, 3.27], [4.37, 7.62, 11.67], [8.98, 7.21, 0.97], [2.34, 6.74, 5.65], [0.7, 14.12, 6.84], [3.53, 12.58, 6.18], [12.38, 13.07, 12.77], [7.24, 11.54, 4.77], [3.24, 5.56, 1.66], [9.19, 5.96, 3.18], [12.23, 0.28, 0.08], [3.84, 8.76, 5.95], [1.77, 2.62, 4.29], [11.72, 5.6, 10.42], [14.4, 4.34, 0.82], [4.41, 9.64, 10.07], [8.65, 13.04, 13.3], [13.73, 13.87, 8.76], [13.84, 2.22, 12.14], [12.21, 2.11, 5.73], [10.73, 11.25, 9.93]], "Sb": [[12.64, 7.85, 3.49], [10.72, 3.82, 2.5], [6.12, 8.5, 3.39], [10.85, 13.08, 3.1], [2.23, 8.99, 12.75], [13.93, 6.12, 11.75], [4.71, 3.66, 13.2], [7.01, 1.87, 13.02], [4.11, 1.91, 9.29], [13.29, 11.21, 9.08], [4.79, 11.35, 3.39], [3.39, 9.55, 0.72], [6.61, 2.78, 2.26], [1.23, 10.06, 4.64], [5.57, 12.68, 12.33], [11.87, 4.89, 14.62], [10.59, 9.32, 11.88], [9.48, 5.33, 11.86], [14.49, 12.63, 4.14], [8.43, 2.89, 10.7], [7.8, 0.19, 6.92], [7.64, 8.62, 5.91], [3.87, 2.96, 1.31], [8.43, 9.67, 2.02], [9.25, 4.48, 7.43], [6.38, 4.57, 7.04], [0.71, 7.88, 9.81], [1.64, 14.41, 2.68], [9.91, 6.79, 5.71], [0.61, 8.68, 2.19], [6.43, 12.61, 1.38], [8.49, 6.9, 9.65], [12.55, 4.87, 4.45], [7.73, 8.69, 11.77], [11.66, 12.27, 6.18], [13.53, 9.12, 6.08], [0.27, 3.8, 10.29], [4.5, 14.27, 14.58]], "Te": [[0.33, 1.93, 14.54], [13.68, 10.87, 11.91], [6.68, 5.2, 3.77], [9.32, 2.5, 5.45], [5.62, 1.83, 6.37], [8.11, 14.15, 4.17], [12.56, 0.72, 3.42], [9.54, 0.01, 0.69], [14.46, 14.43, 11.3], [6.1, 0.14, 10.21], [6.05, 4.33, 9.95], [1.63, 5.81, 14.21], [11.2, 7.75, 8.97], [2.8, 13.95, 8.48], [2.73, 10.04, 8.03], [3.3, 4.34, 5.81], [10.3, 11.11, 14.1], [13.24, 11.92, 1.66], [0.34, 2.09, 6.57], [2.12, 12.78, 0.37], [12.33, 3.58, 8.91], [11.48, 0.13, 7.61], [11.65, 7.67, 0.59], [4.14, 14.3, 4.0], [6.03, 12.37, 7.06], [6.9, 10.69, 9.96], [7.85, 4.1, 0.09], [0.06, 6.75, 7.14], [5.72, 7.57, 7.67], [6.06, 10.38, 14.27], [2.94, 6.18, 9.91], [9.46, 11.15, 7.62], [2.82, 2.02, 11.91], [10.3, 13.63, 11.09], [5.07, 7.19, 0.73], [3.01, 11.54, 11.5], [10.5, 9.7, 4.02], [11.32, 2.1, 12.82]]}}, "density": {"method": "The volume that VASP's r²SCAN+rVV10 gave after the learned potential's quench.", "known_error": "It was about 4% under the measured density in 32 chalcogenide glasses and films.", "g_per_cm3": 5.86}, "thermal_conductivity": {"method": "Calculated by the harmonic theory of Allen and Feldman, in r²SCAN+rVV10 without spin, by our plane-wave PAW DFT code. That relaxed the cell's atoms again at its volume, to 0.003 eV/Å, and found its force constants by perturbation theory, at 300 eV and Γ. They were interpolated to 4×4×4 wavevectors. The long-ranged forces of the Born charges are left out in this cell, where the filled and empty levels at that k-point, which may be a defect's, lie within 0.5 eV, and the levels there are smeared by 0.05 eV. A mode's diffusivity sums its couplings to the others by the heat flux, and we gave that sum's delta function a Gaussian's standard deviation of 0.31 meV, which is four spacings of the lower half of the modes. The modes have Bose–Einstein statistics, and the structure is frozen at every temperature. Anharmonicity, the long free paths of sound waves, any electrons' heat and a film's interfaces are left out.", "known_error": "It usually reads low, and it failed its check on changes. For about 35 chalcogenide glasses and films at room temperature, it gave a median of about 0.75 of the measured value, and 0.6 to 1.15 for eight in ten. Most bulk selenides read about 0.7, as did Ge₂Sb₂Te₅, the best-measured film, while one laboratory's films and two Te-rich glasses mostly read high. It followed the changes among bulk Ge–Ga–Se glasses, but among like tellurides it did worse than assuming none. Other temperatures are unchecked, and many such glasses soften or crystallise below 600 K.", "at_300_k_w_per_m_k": 0.159, "along_x_y_and_z_at_300_k_w_per_m_k": [0.162, 0.155, 0.161], "by_temperature_w_per_m_k": {"100 K": 0.15, "150 K": 0.156, "200 K": 0.158, "250 K": 0.159, "300 K": 0.159, "400 K": 0.16, "500 K": 0.16, "600 K": 0.16}}, "notes_on_the_results": {"remarks": ["3 of the 6 melts showed Bragg peaks at first, and ended amorphous only when cooled again, faster."]}, "run_times": ["r²SCAN+rVV10 relaxation, perturbation theory and Allen–Feldman sums in our DFT code (98 atoms): 1,123 s on 16 vCPUs (AMD EPYC)."]}